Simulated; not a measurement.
{"material": "amorphous Al₅₀Ta₅₀ oxide", "family": "optical oxide films and glasses", "design": {"base": "Ta", "second": "Al", "second_percent": 50, "third": null, "third_percent": 0, "fourth": null, "fourth_percent": 0}, "nominal_atomic_percent": {"Al": 16.67, "O": 66.67, "Ta": 16.67}, "method": "One cell of this glass, which learned potentials quenched from the melt and DFT then relaxed. One cell's values scatter about the glass's. Springs kept the hot anions from pairing. So fast a quench leaves more disorder than a real glass has, and the composition may really crystallise or unmix. VASP then calculated the cells in r²SCAN+rVV10 at one k-point, without spin. A cell counts as relaxed if no force is over 0.15 eV/Å. A learned potential proposes how the ions follow a strain or a field, and directions in which it slides are pinned. That can leave one cell's modulus a fifth too high. The moduli are Voigt's averages, an upper bound. Neighbours are counted within 1.32 times the cation's usual distance to its three nearest anions, and their means are over the cations. The mean bond length averages each kind of bond's median. The formation energy is from the elements' crystals and molecules, whose runs had their own cutoff and k-meshes, with no correction. The electrons' responses are plain r²SCAN's. The spectrum is of independent electrons on a finer mesh, with the empty bands raised by HSE06's shift. Tauc's line is fitted where α is 30,000 to 200,000 per cm, and no gap is given where it ends well below the cells' lowest transitions. The index is at 633 nm, from ε∞ in a finite field, with that spectrum's dispersion.", "check_against_measurements": {"summary": "Against measurements on dense films and bulk glasses of oxides and oxynitrides, this method's mean error, and its root-mean-square error in a change, were: density 1% low and 5% (45 cases); Young's modulus 18% low and 21% (29 cases); index 1% high and 3% (34 cases); dielectric constant κ 3% low and 37% (76 cases); Tauc gap 13% low and 23% (31 cases, and 1 with no value). Over amorphous materials of all sorts, they were 1% high and 2% for 50 bond lengths, and 1% high and 13% for 53 coordination numbers. No formation energy or thermal conductivity was compared.", "properties": {"density": {"bar": "met", "least_change_taken_as_resolved": "12%"}, "Young's modulus": {"bar": "missed, with an error in a change of 21% (23% among films), against a bar of 11% and 64% for predicting no change", "least_change_taken_as_resolved": "26%"}, "refractive index": {"bar": "missed, with an error in a change of 4.1% among films, against a bar of 3.5% and 19% for predicting no change", "least_change_taken_as_resolved": "7%"}, "dielectric constant κ": {"bar": "missed, with an error in a change of 37% (45% among films), against a bar of 15% and 90% for predicting no change", "least_change_taken_as_resolved": "57%"}, "Tauc gap": {"bar": "missed, with an error in a change of 23%, against a bar of 9% and 39% for predicting no change", "least_change_taken_as_resolved": "26%"}, "mean bond length": {"bar": "missed, with an error in a change of 2.7% among films, against a bar of 2% and 22% for predicting no change", "least_change_taken_as_resolved": "4%"}, "mean coordination number": {"bar": "missed, with an error in a change of 13% (15% among films), against a bar of 10% and 69% for predicting no change", "least_change_taken_as_resolved": "17%"}}}, "atoms_in_the_cell": {"Al": 17, "O": 68, "Ta": 17}, "density_g_per_cm3": 5.797, "youngs_modulus_gpa": 106.005, "mean_coordination": 5.0, "mean_bond_length_angstrom": 1.894, "formation_energy_ev_per_atom": -3.104, "static_dielectric_constant": 10.781, "refractive_index": 1.888, "tauc_gap_ev": 4.98, "bulk_modulus_gpa": 89.828, "shear_modulus_gpa": 40.667, "electronic_dielectric_constant": 3.453, "hse06_gap_between_levels_at_gamma_ev": 4.865, "failures": [], "structure_from_the_learned_potential": {"cubic_cell_side_angstrom": 11.0, "positions_angstrom": {"Al": [[1.057, 10.108, 4.783], [2.798, 9.734, 0.395], [7.399, 8.032, 5.977], [9.926, 2.872, 9.514], [2.71, 1.456, 1.347], [6.32, 6.538, 0.028], [9.361, 2.461, 1.126], [0.176, 0.15, 10.784], [9.838, 8.523, 1.234], [9.387, 5.763, 4.354], [8.721, 2.935, 6.245], [6.727, 3.392, 10.319], [1.095, 3.332, 2.338], [10.408, 4.62, 7.152], [5.049, 0.898, 10.288], [5.581, 9.328, 9.918], [7.303, 4.963, 2.111]], "O": [[7.309, 6.722, 9.577], [6.509, 10.49, 7.348], [5.832, 7.106, 6.21], [4.213, 10.312, 10.502], [6.728, 4.781, 0.381], [7.618, 1.016, 4.064], [9.761, 1.954, 5.162], [5.299, 2.248, 3.202], [3.683, 0.387, 2.519], [2.429, 5.768, 4.555], [2.179, 8.311, 10.577], [3.565, 1.843, 10.731], [10.262, 1.642, 10.79], [10.826, 6.726, 4.544], [9.739, 5.7, 8.334], [6.051, 2.002, 0.363], [2.461, 8.798, 7.817], [0.851, 5.864, 10.92], [9.226, 10.851, 8.564], [9.574, 4.503, 5.581], [2.465, 2.413, 2.923], [1.808, 8.691, 3.915], [1.706, 0.098, 0.758], [10.568, 2.409, 2.523], [2.63, 6.451, 1.978], [0.568, 4.978, 2.505], [2.53, 0.093, 4.71], [10.286, 9.837, 0.339], [7.827, 3.145, 1.976], [8.061, 2.367, 9.632], [6.595, 10.786, 9.951], [7.683, 1.528, 6.743], [7.941, 6.579, 5.043], [8.543, 8.793, 2.395], [3.007, 4.913, 10.158], [10.649, 8.288, 8.888], [9.692, 4.036, 0.149], [3.339, 3.223, 8.048], [5.143, 1.803, 5.913], [2.855, 2.986, 5.299], [10.742, 10.635, 3.754], [6.398, 8.489, 0.203], [8.344, 8.056, 7.422], [6.35, 10.635, 1.908], [0.04, 7.447, 1.986], [5.984, 4.027, 8.848], [1.079, 4.731, 6.87], [5.035, 10.909, 4.501], [5.379, 1.535, 8.652], [4.742, 4.561, 6.119], [7.169, 3.947, 6.325], [6.759, 6.729, 1.813], [9.001, 5.453, 2.617], [7.377, 9.542, 5.111], [8.665, 0.914, 1.827], [5.409, 8.546, 3.424], [1.648, 2.929, 0.707], [1.002, 10.986, 9.209], [0.673, 3.296, 9.242], [0.364, 9.922, 6.351], [6.348, 4.84, 3.645], [5.119, 8.468, 8.504], [9.378, 7.113, 0.122], [3.404, 8.989, 1.854], [4.578, 6.757, 10.871], [3.302, 6.245, 7.212], [3.827, 8.765, 5.441], [9.672, 3.129, 7.745]], "Ta": [[5.148, 3.027, 7.516], [3.787, 9.598, 3.576], [3.777, 1.605, 4.29], [2.705, 4.743, 6.07], [2.381, 3.246, 9.868], [4.05, 7.934, 7.081], [1.288, 6.886, 3.396], [6.694, 1.473, 2.177], [6.361, 5.336, 5.392], [7.651, 0.626, 8.559], [6.732, 8.684, 2.077], [10.382, 5.664, 0.974], [0.776, 9.52, 8.114], [9.587, 1.047, 3.596], [2.76, 6.622, 0.14], [8.977, 7.23, 8.948], [6.594, 0.191, 5.614]]}}, "structure_relaxed_by_dft": {"cubic_cell_side_angstrom": 10.981, "positions_angstrom": {"Al": [[1.048, 10.079, 4.77], [2.79, 9.715, 0.395], [7.374, 8.028, 5.957], [9.916, 2.887, 9.503], [2.702, 1.458, 1.338], [6.312, 6.537, 0.041], [9.348, 2.458, 1.118], [0.177, 0.154, 10.761], [9.83, 8.512, 1.249], [9.378, 5.758, 4.346], [8.707, 2.922, 6.226], [6.72, 3.392, 10.309], [1.097, 3.332, 2.33], [10.37, 4.613, 7.143], [5.035, 0.902, 10.252], [5.575, 9.31, 9.919], [7.292, 4.951, 2.112]], "O": [[7.285, 6.69, 9.561], [6.521, 10.468, 7.326], [5.817, 7.098, 6.2], [4.21, 10.297, 10.493], [6.7, 4.775, 0.394], [7.594, 1.031, 4.043], [9.745, 1.928, 5.156], [5.281, 2.245, 3.192], [3.668, 0.376, 2.504], [2.437, 5.757, 4.588], [2.146, 8.309, 10.549], [3.55, 1.838, 10.693], [10.249, 1.645, 10.763], [10.818, 6.707, 4.555], [9.689, 5.679, 8.321], [6.029, 2.007, 0.347], [2.442, 8.791, 7.807], [0.857, 5.849, 10.895], [9.234, 10.807, 8.55], [9.54, 4.483, 5.566], [2.463, 2.41, 2.917], [1.808, 8.67, 3.907], [1.699, 0.098, 0.755], [10.553, 2.41, 2.513], [2.636, 6.418, 1.985], [0.569, 4.978, 2.515], [2.515, 0.087, 4.698], [10.267, 9.826, 0.339], [7.819, 3.137, 1.968], [8.05, 2.364, 9.622], [6.584, 10.777, 9.925], [7.675, 1.523, 6.73], [7.938, 6.575, 5.038], [8.543, 8.788, 2.419], [3.046, 4.898, 10.172], [10.635, 8.251, 8.885], [9.667, 4.032, 0.146], [3.35, 3.286, 7.999], [5.14, 1.788, 5.897], [2.844, 2.972, 5.299], [10.736, 10.605, 3.715], [6.425, 8.482, 0.204], [8.316, 8.055, 7.404], [6.331, 10.614, 1.89], [0.038, 7.425, 1.993], [5.995, 4.031, 8.84], [1.052, 4.731, 6.862], [5.018, 10.886, 4.479], [5.359, 1.54, 8.618], [4.743, 4.555, 6.095], [7.147, 3.926, 6.343], [6.76, 6.715, 1.822], [8.988, 5.437, 2.62], [7.357, 9.525, 5.069], [8.644, 0.908, 1.806], [5.395, 8.515, 3.43], [1.645, 2.929, 0.7], [0.996, 0.013, 9.183], [0.672, 3.332, 9.228], [0.345, 9.899, 6.333], [6.355, 4.817, 3.644], [5.116, 8.471, 8.494], [9.358, 7.112, 0.132], [3.401, 8.949, 1.835], [4.575, 6.781, 10.87], [3.301, 6.226, 7.251], [3.816, 8.751, 5.44], [9.654, 3.11, 7.732]], "Ta": [[5.188, 3.043, 7.484], [3.775, 9.564, 3.566], [3.762, 1.594, 4.271], [2.707, 4.708, 6.114], [2.387, 3.249, 9.837], [4.034, 7.923, 7.086], [1.31, 6.845, 3.413], [6.678, 1.47, 2.159], [6.361, 5.335, 5.385], [7.66, 0.62, 8.541], [6.732, 8.667, 2.091], [10.368, 5.668, 0.98], [0.751, 9.513, 8.104], [9.58, 1.039, 3.575], [2.75, 6.623, 0.146], [8.947, 7.226, 8.931], [6.578, 0.202, 5.589]]}}, "run_times": ["melt and quench on the learned potential PET-MAD-S 1.6 (with VASP's single points, to correct its pressure), 5 runs (102 atoms): 3,236 to 5,964 s each on 4 vCPUs (AMD EPYC, Intel Xeon).", "r²SCAN+rVV10 relaxation in VASP, 6 runs (102 atoms): 278 to 3,639 s each on 16 vCPUs (AMD EPYC, Intel Xeon).", "r²SCAN response to a field in VASP, 4 runs (102 atoms): 949 to 2,252 s each on 16 vCPUs (AMD EPYC, Intel Xeon).", "r²SCAN response to a field in VASP (again, by damped steps, as the Born charges had missed their sum rule), 2 runs (102 atoms): 1,532 to 3,707 s each on 16 vCPUs (AMD EPYC, Intel Xeon).", "r²SCAN+rVV10 force constants in VASP, 4 runs (102 atoms): 444 to 762 s each on 16 vCPUs (AMD EPYC, Intel Xeon).", "r²SCAN+rVV10 elastic constants in VASP, 6 runs (102 atoms): 669 to 1,318 s each on 16 vCPUs (AMD EPYC, Intel Xeon).", "HSE06 levels in VASP, 4 runs (102 atoms): 166 to 359 s each on 16 vCPUs (AMD EPYC, Intel Xeon).", "r²SCAN optical spectrum in VASP, 4 runs (102 atoms): 532 to 1,013 s each on 16 vCPUs (AMD EPYC, Intel Xeon).", "melt and quench on the learned potential PET-MAD-S 1.6 (102 atoms): 5,480 s on 4 vCPUs (Intel Xeon)."]}